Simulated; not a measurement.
{"formula": "Rb2HgO2", "space_group": "I4/mmm", "property": "elastic stiffness", "method": {"name": "r²SCAN, from the stresses under strains of about 1% with the atoms relaxed, at 0 K", "program": "dft", "known_error": "In our tests of r²SCAN on semiconductors and insulators without moments, the bulk modulus was typically 6% from the measured one (167 crystals), and the shear modulus 4%, mostly too high (57)."}, "notes": ["The constants are the independent ones, in Voigt's notation, with x along a and y in the plane of a and b.", "The first three moduli are a polycrystal's, as Hill's means of Reuss's and Voigt's bounds, and they give the sound speeds and the Debye temperature. The hydrostatic bulk modulus is a single crystal's, in the limit of zero pressure. The minimum conductivity is Cahill's estimate of what vibrations alone would carry in the same solid fully disordered, at high temperature, and isn't the crystal's.", "An elastically stable crystal can still have unstable vibrations.", "The values leave out spin–orbit coupling.", "The remaining notes are on the crystal's structure and ground state.", "The gap in r²SCAN is typically 20 to 30% too narrow, by our tests."], "values": {"bulk_modulus_GPa": 29.2, "shear_modulus_GPa": 12.6, "young_modulus_GPa": 33.1, "poisson_ratio": 0.31, "elastically_stable": true, "elastic_constants_GPa": {"C11": 37.4, "C12": 18.5, "C13": 21.6, "C33": 81.6, "C44": 8.9, "C66": 19.6}, "density_g_per_cm3": 5.5, "hydrostatic_bulk_modulus_GPa": 27.3, "bulk_modulus_bounds_GPa": [27.3, 31.1], "shear_modulus_bounds_GPa": [11.5, 13.8], "universal_anisotropy_index": 1.1, "bulk_over_shear_modulus": 2.31, "young_moduli_along_x_y_z_GPa": [26.5, 26.5, 64.9], "linear_compressibilities_along_x_y_z_per_TPa": [16.5, 16.5, 3.5], "longitudinal_sound_speed_km_per_s": 2.89, "transverse_sound_speed_km_per_s": 1.52, "mean_sound_speed_km_per_s": 1.7, "debye_temperature_K": 174, "minimum_lattice_thermal_conductivity_W_per_m_K": 0.39}, "structure": {"cell": {"a": 4.135, "c": 14.246}, "sites": [["Rb", "4e", 0, 0, 0.3328], ["Hg", "2a", 0, 0, 0], ["O", "4e", 0, 0, 0.1381]], "relaxed_in": "r²SCAN", "starting_structure": "a measured one from the Crystallography Open Database"}, "ground_state": {"method": "r²SCAN", "program": "dft", "energy_above_hull_meV_per_atom": 0, "magnetic_order": "none"}, "run_times": {"this_property": ["r²SCAN relaxation in a fixed cell for the elastic constants, 5 runs (5 atoms, 147 k-points): from 7 s (1 step) to 17 s (4 steps) on 4 vCPUs (AMD EPYC), summing to 61 s."]}}